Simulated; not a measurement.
{"subject": "Segregation of Cl in place of Cu to the (112)[1-10] symmetric tilt boundary of CuAl2 (θ phase)", "series": ["Guests in place of Cu at the (112)[1-10] symmetric tilt boundary of CuAl2 (θ phase), in which the guest changes", "Cl in place of Cu at the grain boundaries of CuAl2 (θ phase), in which the boundary changes"], "method": "Plane-wave PAW r²SCAN, at a cutoff of 450 eV, with no spin–orbit coupling, zero-point energy or entropy. The periodic cell has 138 sites and one guest for every 0.83 nm² of the boundary, 9.8 Å from its images. Its size is fixed, and its second boundary, whose atoms are held, is 12.1 Å away. The learned potential PET-MAD proposed forms at the boundary from 61 starts. r²SCAN relaxed 8 of those forms, mostly the likeliest to be lowest. The perfect crystal, in a cell of 96 sites, was searched likewise. Throughout, the perfect crystal included, the guest replaces one Cu atom. It may prefer another sort of site, which isn't compared here. A guest beside a vacancy wasn't tried, and a large one may lie lower there. Relaxations ran to 0.015 eV/Å, looser than the program's default, on 6 k-points with a Gaussian smearing of 0.25 eV. Each energy is a single point on 31 k-points, at a smearing of 0.15 eV, with a search for lower electronic states, extrapolated to no smearing. In those the program solves a few k-points and interpolates to the rest, which isn't its default, and the search's trials take a coarser mesh. The other cells' meshes are about as dense. The other methods are such single points on r²SCAN's lowest structures, scaled to their own volume of CuAl2: PBEsol (390 eV, lengths × 1.0011) and RPBE (390 eV, lengths × 1.0199). Neighbours are an element's atoms up to 1.25 times as far as its nearest. A Bader charge is left out where the program warned that the basins are ill-defined. A segregation energy is a form's energy less that of the guest's lowest form in the perfect crystal, so a negative one means that the boundary binds it. Whether the guest would dissolve or precipitate isn't tested.", "known_errors": "In our tests on 6 cases in conducting compounds, twice the area moved the lowest segregation energy by 0.03 eV on average (3% of the mean size, and at most 0.05 eV), and the change in the work of separation by 0.02 eV on average (2% of the mean size, and at most 0.03 eV). Harder searches on other potentials found a form over 0.05 eV lower, in the bulk or at the boundary, in 1 of 20 random cases, and on the faces in 1 of 20. The wider cells were of NiAl, RuAl and TiN, the searches were in those, ZrN and TaN, and neither had a silicide or an antisite.", "lab_check": "Too few measurements could be compared to pass or fail our segregation energies in conducting compounds. Against the only one, a loosely measured free energy in NiAl, r²SCAN bound the guest too strongly, by 438% of the measured size.", "clean_boundary": {"method": "r²SCAN", "crystal": "θ phase", "disorientation_deg": 59.03, "energy_J_m2": 0.232, "excess_volume_A": 0.06, "work_of_separation_J_m2": 2.27, "roomiest_hole_radius_A": 2.33, "roomiest_hole_radius_in_the_bulk_A": 1.85, "repeat_in_coincidence_cells": 2, "found_by": "A search of 14,672 trials on interatomic potentials, ranked by the learned PET-MAD, varied the grains' slide, the boundary's number of atoms and its repeat, at the crystal's composition. r²SCAN relaxed the lowest candidates, and this is the lowest of those that ended soundly, or the simplest that ties with it."}, "in_the_perfect_crystal": [{"form": "off its site, with one Cu site left empty 2.8 Å away", "r²SCAN": {"site_without_the_guest": {"neighbours": "2 Cu at a mean 2.40 Å and 8 Al at a mean 2.56 Å", "Voronoi_volume_A3": 12.1}, "guest_off_that_site_A": 2.82, "guest_to_neighbours_A": {"Al": [2.3, 2.3, 2.41, 2.42], "Cu": [3.12, 3.12, 3.26, 3.68, 3.69, 3.85, 3.86, 3.86, 3.86]}, "guest_Voronoi_volume_A3": 16.5, "largest_move_of_the_host_A": 0.69}}], "at_the_boundary": [{"form": "in place of Cu, 0.5 Å from the plane", "such_places_per_nm2": 1.21, "r²SCAN": {"site_without_the_guest": {"neighbours": "7 Al at a mean 2.52 Å and 3 Cu at a mean 2.75 Å", "Voronoi_volume_A3": 13.1}, "guest_off_that_site_A": 1.22, "guest_to_neighbours_A": {"Al": [2.27, 2.28, 2.67]}, "guest_Voronoi_volume_A3": 18.4, "largest_move_of_the_host_A": 1.15, "guest_Bader_charge_e": -1.1, "segregation_energy_eV": -1.48}}, {"form": "off its site, 1.0 Å from the plane, with one Cu site left empty 1.5 Å away", "such_places_per_nm2": 1.21, "r²SCAN": {"site_without_the_guest": {"neighbours": "7 Al at a mean 2.59 Å and 2 Cu at a mean 2.60 Å", "Voronoi_volume_A3": 13.8}, "guest_off_that_site_A": 1.5, "guest_to_neighbours_A": {"Al": [2.23, 2.39, 2.4]}, "guest_Voronoi_volume_A3": 17.5, "largest_move_of_the_host_A": 0.81, "guest_Bader_charge_e": -1.14, "segregation_energy_eV": -1.22}}, {"form": "in place of Cu, 1.0 Å from the plane (the roomiest site)", "such_places_per_nm2": 1.21, "r²SCAN": {"site_without_the_guest": {"neighbours": "9 Al at a mean 2.68 Å and 2 Cu at a mean 2.70 Å", "Voronoi_volume_A3": 13.9}, "guest_off_that_site_A": 1.33, "guest_to_neighbours_A": {"Al": [2.27, 2.34, 2.42]}, "guest_Voronoi_volume_A3": 17.9, "largest_move_of_the_host_A": 1.01, "segregation_energy_eV": -1.18}}, {"form": "in place of Cu, 1.6 Å from the plane", "such_places_per_nm2": 1.21, "r²SCAN": {"site_without_the_guest": {"neighbours": "8 Al at a mean 2.58 Å and 2 Cu at a mean 2.70 Å", "Voronoi_volume_A3": 13.3}, "guest_off_that_site_A": 1.27, "guest_to_neighbours_A": {"Al": [2.32, 2.37, 2.56, 2.87]}, "guest_Voronoi_volume_A3": 18.2, "largest_move_of_the_host_A": 0.95, "guest_Bader_charge_e": -1.11, "segregation_energy_eV": -1.02}}, {"form": "in place of Cu, 1.3 Å from the plane", "such_places_per_nm2": 1.21, "r²SCAN": {"site_without_the_guest": {"neighbours": "8 Al at a mean 2.53 Å and 1 Cu at a mean 2.46 Å", "Voronoi_volume_A3": 12.8}, "guest_off_that_site_A": 1.18, "guest_to_neighbours_A": {"Al": [2.35, 2.45, 2.46, 2.83]}, "guest_Voronoi_volume_A3": 18.7, "largest_move_of_the_host_A": 0.86, "guest_Bader_charge_e": -1.15, "segregation_energy_eV": -0.84}}, {"form": "in place of Cu, 0.7 Å from the plane", "such_places_per_nm2": 1.21, "r²SCAN": {"site_without_the_guest": {"neighbours": "9 Al at a mean 2.58 Å and 1 Cu at a mean 2.52 Å", "Voronoi_volume_A3": 12.7}, "guest_off_that_site_A": 1.43, "guest_to_neighbours_A": {"Al": [2.33, 2.41, 2.55, 2.73, 2.77]}, "guest_Voronoi_volume_A3": 18.2, "largest_move_of_the_host_A": 0.91, "segregation_energy_eV": -0.81}}, {"form": "off its site, 1.1 Å from the plane, with one Cu site (the tightest) left empty 1.5 Å away", "such_places_per_nm2": 1.21, "r²SCAN": {"site_without_the_guest": {"neighbours": "8 Al at a mean 2.55 Å and 2 Cu at a mean 2.48 Å", "Voronoi_volume_A3": 12.3}, "guest_off_that_site_A": 1.54, "guest_to_neighbours_A": {"Al": [2.42, 2.46, 2.46, 2.51, 2.81], "Cu": [3.01, 3.26, 3.31, 3.34, 3.53, 3.76]}, "guest_Voronoi_volume_A3": 17.5, "largest_move_of_the_host_A": 1.06, "segregation_energy_eV": -0.32}}], "lowest_form": {"segregation_energy_eV": {"r²SCAN": -1.48, "PBEsol": -1.55, "RPBE": -1.33}, "agreement": "The methods agree on the sign. In r²SCAN, PBEsol and RPBE the boundary binds the guest. They span 0.22 eV, or 14% of the largest."}, "cohesion": {"method": "The cell is parted at the weakest cut that was found for the clean boundary (others may be as weak) by 13 Å of vacuum, with a dipole correction, and relaxed. The change in the work of separation is the guest's energy on the faces less that in its lowest form at the boundary (Rice and Wang's measure), so a positive one strengthens it and a negative one embrittles it. This is ideal brittle parting, with no plasticity, and it matters only as far as the guest gathers there. r²SCAN relaxed 4 of the potential's forms on the faces.", "lab_check": "Too few measurements could be compared to pass or fail our changes to cohesion in conducting compounds. r²SCAN had the right sign for 0 of 2 guests that mechanical tests find to strengthen NiAl's boundaries, or for 2 of 2 with the guest left where the cut finds it. No other compound was checked.", "doubts": ["Some of these results are doubtful; see the notes after them."], "with_the_guest_in_its_lowest_form_on_or_just_under_either_face": {"form": "1.9 Å beyond the outermost plane of a face that ends in Al, with one Cu site left empty 3.0 Å away", "r²SCAN": {"site_without_the_guest": {"neighbours": "5 Al at a mean 2.45 Å and 2 Cu at a mean 2.58 Å"}, "guest_off_that_site_A": 3.04, "guest_to_neighbours_A": {"Al": [2.12]}, "largest_move_of_the_host_A": 0.69, "guest_Bader_charge_e": -0.84, "change_in_work_function_eV": 0.73, "segregation_energy_eV": -4.65}, "change_in_work_of_separation_eV_per_guest": {"r²SCAN": -3.17, "PBEsol": -3.0, "RPBE": -3.04}, "at_this_coverage": {"r²SCAN": {"J_m2": -0.61, "percent_of_the_clean_work": -27.0}}, "agreement": "The methods agree on the sign. In r²SCAN, PBEsol and RPBE it lowers the work of separation of the boundary. They span 0.17 eV, or 5% of the largest."}, "with_the_guest_left_where_that_cut_finds_it": "the same form", "notes_on_the_results": {"doubts": ["So its faces are metastable, and the value of a guest that disturbs them is unsure by up to about 0.7 eV."]}}, "structure": {"about": "The lowest form at the boundary, relaxed in r²SCAN, in Å, from the guest outwards. The boundary is normal to z.", "cell": [[8.487, 4.875, 0.0], [0.0, 9.75, 0.0], [0.0, 0.0, 24.134]], "atoms": "Cl 0.00 0.00 0.00; Al -1.83 0.25 1.32; Al 1.94 0.22 1.17; Al -0.21 -2.66 -0.07; Al 0.85 0.10 -2.75; Al 2.07 2.06 -1.27; Al -2.13 1.27 -2.08; Al -3.09 -0.96 -0.73; Al -0.04 3.34 -0.15; Cu 2.07 -2.34 1.19; Cu -2.27 -2.30 1.19; Cu 0.06 -2.45 -2.49; Cu -0.02 2.50 -2.48; Cu 2.07 2.66 1.13; Al -0.09 -2.33 2.70; Cu -2.12 2.67 1.21; Cu 3.49 -0.99 -0.32; Al -0.04 2.56 2.63; Al 2.14 -2.89 -1.22; Al -0.11 0.24 3.96; Cu 2.00 -1.03 3.30; Al -2.08 -1.13 -3.28; Cu -2.23 -1.06 3.31; Al 3.55 0.13 -2.56; Al -4.12 1.48 0.30; Al -2.10 -3.54 -1.97; Al 2.79 1.44 3.38; Al -3.04 1.43 3.40; Cu 0.01 -1.21 -4.62; Al 4.21 -1.06 2.05; Al -0.76 1.30 -4.64; Al -1.44 -4.63 1.39; Al 2.16 -2.43 -3.97; Al 2.16 2.45 -4.01; Cu 2.91 4.40 -0.48; Al 1.31 5.11 1.36; Al -4.18 -3.50 0.22; Cu 4.22 2.55 -2.39; Cu 2.05 3.82 3.35; Al 0.78 4.86 -2.52; Al -3.03 -3.48 3.35; Al 2.14 0.10 -5.30; Cu 2.01 0.14 5.42; Cu -2.22 0.12 5.40; Al -0.74 -3.62 -4.60; Cu 0.04 3.69 -4.63; Al -3.43 1.33 -4.66; Al 4.11 3.92 1.90; Al 1.25 -2.29 5.41; Al -1.45 -2.31 5.40; Al 1.26 2.58 5.42; Al -0.09 -4.67 4.00; Al -1.44 2.56 5.41; Cu -4.21 -1.18 -4.63; Al 4.12 -1.13 4.80; Al -2.65 -5.89 -0.85; Al -2.12 -1.24 -6.06; Cu 0.00 0.01 -6.69; Al 3.56 5.04 -2.72; Al -3.45 -3.57 -4.63; Al -0.10 0.06 6.81; Al -2.09 -5.93 -3.40; Al 0.78 -2.41 -6.71; Cu -2.20 -5.94 3.36; Al 0.78 2.46 -6.71; Al 4.14 3.75 4.76; Al -2.12 3.65 -6.11; Al 4.15 1.40 6.05; Cu -2.22 -4.75 5.41; Al 2.15 4.98 -5.28; Al 2.79 6.29 3.36; Cu 2.02 5.03 5.44; Al -2.11 1.29 -7.36; Cu 2.03 1.36 7.50; Cu -2.23 1.32 7.47; Al 3.48 -2.39 -6.70; Cu -4.23 0.04 -6.70; Al 3.48 2.48 -6.71; Al 2.81 -1.11 7.50; Al -3.03 -1.18 7.45; Cu 0.01 -4.84 -6.68; Al -0.10 -4.81 6.83; Al 2.12 -0.06 -8.12; Al -2.13 -3.58 -7.36; Al -0.10 -2.29 8.14; Al -0.10 2.59 8.14; Cu 2.02 -3.53 7.52; Cu -2.23 -3.55 7.48; Cu -4.22 -7.17 -2.40; Cu -4.24 -6.02 -4.62; Cu 0.00 1.21 -8.77; Al 2.80 3.77 7.51; Al -0.81 -1.26 -8.76; Cu -4.24 -4.83 -6.72; Cu -0.01 -3.65 -8.74; Al -1.50 -0.05 9.36; Al -0.79 3.61 -8.75; Al -3.46 -1.24 -8.79; Al 1.31 0.14 9.52; Al 4.15 6.26 6.06; Al 2.13 4.82 -8.11; Cu -4.22 1.26 -8.77; Al 4.15 1.14 8.83; Cu 4.22 1.25 -8.82; Al 2.09 2.50 -9.48; Al 2.12 -2.42 -9.49; Al -3.02 -6.04 7.47; Cu 2.05 -2.28 9.62; Cu 2.05 2.57 9.63; Cu -2.15 2.46 9.68; Cu -2.15 -2.45 9.72; Al -2.10 1.09 -10.18; Al -1.47 -4.88 9.37; Al 0.71 -0.14 -10.71; Al 1.37 5.05 9.61; Al -2.15 -3.69 -10.16; Al 0.01 -1.74 10.89; Cu 0.01 2.39 -10.92; Cu 0.01 -2.48 -10.91; Al -3.46 -6.09 -8.80; Al 3.46 -0.12 -10.77; Al -0.09 3.18 10.90; Al 4.12 -1.30 10.53; Al 4.16 6.14 8.85; Cu -0.74 0.73 11.51; Al 4.21 3.69 10.25; Al 0.61 4.83 -10.73; Al -3.26 1.07 11.37; Al -2.21 -1.32 -11.70; Cu 4.10 2.45 -11.02; Cu 4.21 -2.45 -11.00; Al 2.03 1.42 11.81; Al 3.60 4.86 -10.71; Cu -1.02 -4.05 11.60; Al -3.45 -3.81 11.35; Al 2.14 -3.19 11.87; Cu 2.17 3.87 11.78; Al -2.19 -6.11 -11.51"}, "run_times": ["relaxations with the learned potential PET-MAD, which propose the guest's sites, 3 runs (96 to 138 atoms): 146 to 558 s each on 16 vCPUs (AMD EPYC).", "r²SCAN relaxation, 33 runs (96 to 138 atoms): 61 to 1,463 s each on 8 vCPUs (AMD EPYC, Intel Xeon).", "r²SCAN single point, with a search for lower electronic states, in the DFT code, 2 runs (96 atoms): 344 to 375 s each on 8 vCPUs (AMD EPYC).", "PBEsol stresses of the perfect crystal, for its lattice, in the DFT code (6 atoms): 51 s on 16 vCPUs (AMD EPYC).", "PBEsol single point, with a search for lower electronic states, in the DFT code, 2 runs (96 atoms): 145 to 161 s each on 8 vCPUs (AMD EPYC).", "RPBE stresses of the perfect crystal, for its lattice, in the DFT code (6 atoms): 49 s on 16 vCPUs (AMD EPYC).", "RPBE single point, with a search for lower electronic states, in the DFT code, 2 runs (96 atoms): 150 to 208 s each on 8 vCPUs (AMD EPYC).", "r²SCAN single point, with a search for lower electronic states, in the DFT code (138 atoms): 32 s on one H100.", "r²SCAN single point, with a search for lower electronic states, in the DFT code, 8 runs (138 atoms): 354 to 1,189 s each on 16 vCPUs (AMD EPYC, Intel Xeon).", "PBEsol single point, with a search for lower electronic states, in the DFT code, 2 runs (138 atoms): 19 to 20 s each on one H200.", "PBEsol single point, with a search for lower electronic states, in the DFT code, 2 runs (138 atoms): 206 to 315 s each on 16 vCPUs (AMD EPYC).", "RPBE single point, with a search for lower electronic states, in the DFT code, 2 runs (138 atoms): 217 to 498 s each on 16 vCPUs (AMD EPYC, Intel Xeon).", "r²SCAN single point, with a search for lower electronic states, in the DFT code, 2 runs (138 atoms): 46 to 51 s each on one H200.", "RPBE single point, with a search for lower electronic states, in the DFT code, 2 runs (138 atoms): 20 to 24 s each on one H200."]}